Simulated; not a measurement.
{"formula": "Bi5Al2O12", "space_group": "C2/m", "property": "Bader charges", "method": {"name": "r²SCAN, with Bader's analysis of the density", "program": "our DFT code", "known_error": "In our tests on over 100 crystals, our DFT code's and VASP's mean charges of an element differed by 0.01 e in the median, and by about 0.3 e at most, in perchlorates, where our DFT code's match a calculation with all the electrons."}, "notes": ["Sites are numbered by element in the order of the structure's list, and are given only where an element's atoms differ by 0.05 e or more.", "A Bader charge is not an oxidation state: in a salt it's usually smaller, and in an alloy it also counts how the atoms share the space.", "Our own script averages the atoms' charges, and gives any maximum of the density on a bond between two like atoms of a non-metal or metalloid to those atoms.", "Electrons between the atoms, as in an electride, count as an atom's unless the density has a maximum there.", "The values leave out spin–orbit coupling.", "The remaining notes are on the crystal's structure and ground state.", "Without a U, r²SCAN can turn an insulating oxide or halide with moments into a metal.", "r²SCAN can give a metal moments that are too large, or that the real one lacks, and can choose the wrong order."], "caution": "The crystal's structure or ground state is in some doubt; see the notes after the results.", "values": {"mean_charges_e": {"Bi": 2.14, "Al": 2.58, "O": -1.32}, "charges_of_unlike_sites_e": {"Bi1": 2.57, "Bi2": 2.09, "Bi3": 1.98, "O1": -1.47, "O2": -1.45, "O3": -1.18, "O4": -1.33}, "mean_basin_volumes_Å3": {"Bi": 16.2, "Al": 3.3, "O": 13.6}}, "structure": {"cell": {"a": 12.463, "b": 5.971, "c": 7.015, "beta": 106.53}, "sites": [["Bi", "2a", 0, 0, 0], ["Bi", "4i", 0.3134, 0, 0.6581], ["Bi", "4i", 0.3224, 0, 0.152], ["Al", "4h", 0, 0.2347, 0.5], ["O", "4i", 0.0016, 0, 0.6838], ["O", "4i", 0.4999, 0, 0.679], ["O", "8j", 0.1298, 0.2386, 0.0667], ["O", "8j", 0.158, 0.2667, 0.5791]], "relaxed_in": "r²SCAN", "starting_structure": "a calculated one from the Alexandria database"}, "ground_state": {"method": "r²SCAN", "program": "our DFT code", "energy_above_hull_meV_per_atom": 76, "magnetic_order": "ferromagnetic", "kind_of_order_is_decided_in_this_method": false}, "notes_on_the_results": {"notes": ["The remaining notes are on the crystal's structure and ground state.", "The magnetic order is undecided, since no order with opposed spins was tried.", "By the formula's charges, its Bi has a partly filled s shell, so in the real crystal those ions may split into two valences, and have no moments. In our tests the lowest forms of BaBiO₃, SrBiO₃ and BiO₂ had two Bi sites and no moments."]}, "run_times": {"this_property": ["Our DFT code, r²SCAN single point with Bader charges (19 atoms, 392 k-points, spin-polarised): 81 s on 16 vCPUs (AMD EPYC)."]}}